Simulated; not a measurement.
{"material": "A free film of polar orthorhombic (Pca2₁) Hf0.5Zr0.5O2 with (001) faces, 6 layers of cations thick, at its crystal's own lattice, with 1 × (H2O taken up) on each face of the cell, with 1 × (H⁺ taken off on the polarisation's positive face and H⁺ added on its negative one) in the cell", "series": ["A free film of polar orthorhombic (Pca2₁) Hf0.5Zr0.5O2 with (001) faces, 6 layers of cations thick, at its crystal's own lattice, with n × (H2O taken up) on each face of the cell, with 1 × (H⁺ taken off on the polarisation's positive face and H⁺ added on its negative one) in the cell. What changes is the number n.", "A free film of polar orthorhombic (Pca2₁) Hf0.5Zr0.5O2 with (001) faces, 6 layers of cations thick, at its crystal's own lattice, with 1 × (H2O taken up) on each face of the cell. What changes is what cancels the polarisation's bound charge.", "A free film of a compound in the phase polar orthorhombic (Pca2₁) with (001) faces, 6 layers of cations thick, at its crystal's own lattice, with 1 × (H2O taken up) on each face of the cell, with 1 × (H⁺ taken off on the polarisation's positive face and H⁺ added on its negative one) in the cell. What changes is the compound."], "method": "Plane-wave PAW DFT in VASP 6.6.1, with static nuclei and a 600 eV cutoff, on a neutral periodic film of Zr6Hf6O26H4 with 14 Å of vacuum and a dipole correction. It was cut from the crystal's r²SCAN+rVV10 structure (indexed on a cell of 5.249, 5.038 and 5.061 Å at 90.0°, 90.0° and 90.0°), with a face of 5.038 × 5.249 Å at 90.0°. Hf and Zr fill alternate planes, which cross the film. Energies are on a 2×2 k-mesh that is shifted off Γ. Levels are on a 2×2 one with Γ, which can miss a band's edge, and so are HSE06's energies, as differences from r²SCAN+rVV10's. One-shot HSE06 is HSE06's energy and levels on r²SCAN+rVV10's orbitals, without self-consistency. There is no vibrational energy, substrate or electrode. The learned potential PET-MAD, with an electrostatic term of ours, relaxed 906 arrangements of a face on 1 cut of the crystal, with the inside held, and then 48 whole films. It also relaxed 5 starts made from the forms that like films take at another thickness or strain, in a smaller cell or in a like compound, or from its own with Hf and Zr exchanged. With steps from PET-MAD, r²SCAN+rVV10 relaxed 3 structures, and this is the lowest that keeps the phase. The others ended +0.04 and +0.10 eV from it. No larger cell was searched, and no other phase unless this film or a like one fell into it. Every atom was free, with no symmetry. The other functionals' values are single points on that structure and on its crystal's. By our own marks, a film keeps its phase if at most a twentieth of its middle layers' bonds break, as few are new, and as vectors they lie within 0.35 Å of the crystal's on average. A bond that moves by over 1.2 Å counts as broken.", "known_errors": ["We have no measured energy for this sort of ending.", "The crystals' ionisation energies in HSE06, one-shot or self-consistent, against 9 from photoemission on oxides and GaN: 7% off on average (our mark is 10%), and 3 are too large in size; the changes between them are 71% off (mark 50%), and 24 of 27 go the right way. This missed our marks.", "A search with twice the effort, from another seed, found a lower form, by over 0.02 J/m², in 3 of 34 films with an ending or moved ions that keep their phase. The largest gain was 0.09 J/m², or 8% of their mean surface energy.", "The records give the forms so found, but a film with no such start may have missed as much.", "With hydrogen on the faces, the levels depend on which of several nearly tied arrangements is lowest. In 33 of our first 94 watered films with several forms, those within 0.1 eV of each other differed by over 0.5 eV in the vacuum's step, and by up to 1.9 eV, or 30% of an ionisation energy.", "In PBEsol, Quantum ESPRESSO's energies for each area differ from VASP's by 1.1% on average, in 82 of our bare films.", "On average over the 306 of our bare Hf0.5Zr0.5O2 films that had both, one-shot HSE06 differs from self-consistent HSE06 by 0.2% in the energy for each area, +0.05 eV (+0.6%) in the ionisation energy and +0.13 eV (+2.4%) in the gap."], "doubts": ["Some of these results are doubtful; see the notes after them."], "thickness_at_the_crystal's_density_nm": 1.52, "r²SCAN+rVV10_phase": "Of the 42 bonds that its middle has as cut, it has broken 0, and it has made 0 new. As vectors they lie 0.05 Å from the crystal's. The coordination there is 6.8. So it keeps its phase.", "energies": {"about": "The film's energy over that of its crystal and the gases, for the area of its two faces, so it's their mean. The cell takes up 2 H2O, as free molecules at 0 K.", "surface_energy_J_per_m2": {"r²SCAN+rVV10": 0.863, "r²SCAN": 0.718, "PBEsol": 0.656, "LDA": 0.634, "one-shot HSE06": 0.701, "HSE06": 0.695, "spread_as_percent_of_the_main_value": 27}, "the_compound's_usual_phase": "monoclinic (P2₁/c)", "the_film's_energy_over_that_phase's_crystal_and_the_gases_meV_per_cation": {"r²SCAN+rVV10": 276.6, "r²SCAN": 252.7, "PBEsol": 236.2, "LDA": 218.2, "one-shot HSE06": 259.5, "HSE06": 258.5}, "its_own_crystal's_part_of_that_meV_per_cation": {"r²SCAN+rVV10": 39.3, "r²SCAN": 55.3, "PBEsol": 55.8, "LDA": 43.9, "one-shot HSE06": 66.7, "HSE06": 67.1}, "coverage": "3.78 × (H2O taken up) per nm²", "energy_of_the_change_from_the_bare_film_eV": {"for": "the whole cell", "r²SCAN+rVV10": -3.026, "r²SCAN": -2.495, "PBEsol": -2.505, "LDA": -3.622, "one-shot HSE06": -2.017, "HSE06": -2.025, "methods_agree_on_the_sign": "yes"}}, "r²SCAN+rVV10_stress": {"about": "The film's stress beyond its crystal's, as the mean of its two faces. It's positive where a face would shrink, and x is along the cell's first axis.", "surface_stress_N_per_m": {"xx": 0.89, "yy": -0.48, "xy": -2.24}}, "r²SCAN+rVV10_polarisation": {"the_crystal's_bound_charge_by_formal_charges": "0.91 e on each face of the cell (55 μC/cm²), positive on the bottom", "opposite_charge_of_the_moved_ions_e": 1, "cations'_mean_shift_against_the_anions_along_x_y_and_the_normal_A": {"in_the_crystal": [0.0, 0.0, -0.289], "in_the_film's_middle": [0.003, -0.001, -0.316]}, "about_that_shift": "The film's is the crystal's, plus the mean change in each middle cation's offset from the centre of the 8 anions that are its nearest in the unstrained crystal.", "that_shift_in_the_middle_along_the_crystal's_as_percent_of_it": 109}, "levels_eV": {"the_top's_vacuum_over_the_bottom's": {"r²SCAN+rVV10": -1.08, "r²SCAN": -1.07, "PBEsol": -1.11, "LDA": -1.16, "HSE06": -1.13}, "about_the_edges": "Against the vacuum beside each face. The film's own edges are its last filled and first empty levels, wherever in the film they lie. The crystal's edges are those of the bulk, placed by the mean potential at the middle layers' cations, so they leave out surface states and confinement.", "the_film's_own_edges": {"r²SCAN+rVV10": {"top": {"ionisation_energy": 5.81, "electron_affinity": 1.59}, "bottom": {"ionisation_energy": 6.9, "electron_affinity": 2.68}, "gap": 4.22}, "one-shot HSE06": {"top": {"ionisation_energy": 6.57, "electron_affinity": 1.11}, "bottom": {"ionisation_energy": 7.67, "electron_affinity": 2.2}, "gap": 5.47}, "HSE06": {"top": {"ionisation_energy": 6.54, "electron_affinity": 1.12}, "bottom": {"ionisation_energy": 7.66, "electron_affinity": 2.24}, "gap": 5.42}}, "the_crystal's_edges": {"r²SCAN+rVV10": {"top": {"ionisation_energy": 5.76, "electron_affinity": 1.18}, "bottom": {"ionisation_energy": 6.86, "electron_affinity": 2.27}, "gap": 4.58}, "one-shot HSE06": {"top": {"ionisation_energy": 6.51, "electron_affinity": 0.69}, "bottom": {"ionisation_energy": 7.61, "electron_affinity": 1.78}, "gap": 5.83}, "HSE06": {"top": {"ionisation_energy": 6.47, "electron_affinity": 0.74}, "bottom": {"ionisation_energy": 7.59, "electron_affinity": 1.86}, "gap": 5.73}}}, "r²SCAN+rVV10_structure": {"about": "Coordinations are Hoppe's effective ones, with their weighted bond lengths. An anion's charge is Bader's, with its hydrogens'. A face's anions are those down to 1.2 Å under its outer layer of cations.", "space_group_within_0.05_A": "P1", "its_cut_leaves_two_like_faces": false, "the_crystal": {"coordination": 6.8, "bond_A": 2.139, "bader_charge_e": 2.67, "anions": ["4 O on 3 cations at 2.11 Å, -1.33 e", "4 O on 4 cations at 2.18 Å, -1.34 e"]}, "layers_of_cations_from_the_top": {"coordination": [6.3, 6.7, 6.8, 6.8, 6.8, 5.5], "bond_A": [2.12, 2.141, 2.14, 2.14, 2.143, 2.085], "bader_charge_e": [2.66, 2.67, 2.67, 2.67, 2.67, 2.63]}, "spacings_between_them_A": [2.51, 2.532, 2.518, 2.516, 2.429], "their_changes_from_the_crystal's_percent": [-0.8, 0.0, -0.5, -0.6, -4.0], "each_face's_anions_and_any_foreign_ones_inside": {"top": ["2 O on 3 cations at 2.11 Å, -1.32 e", "1 OH on 1 cation at 2.05 Å, -0.69 e", "2 OH on 2 cations at 2.18 Å, -0.68 e"], "bottom": ["2 O on 2 cations at 2.00 Å, -1.29 e", "1 O on 4 cations at 2.21 Å, -1.36 e", "1 OH on 2 cations at 2.24 Å, -0.71 e"]}, "cell_A": [[5.038, 0.0, 0.0], [-0.002, 5.249, 0.0], [0.0, 0.0, 30.5]], "fractional_positions": {"H": "0.1474 0.5145 0.7709; 0.4490 0.9222 0.7493; 0.7193 0.4187 0.7370; 0.7144 0.9073 0.2291", "O": "0.0568 0.5066 0.7433; 0.5178 0.8198 0.7258; 0.5772 0.3117 0.7247; 0.0750 0.8646 0.6637; 0.9482 0.3587 0.6591; 0.5497 0.7381 0.6437; 0.4585 0.2340 0.6432; 0.0761 0.6333 0.5795; 0.9267 0.1258 0.5790; 0.5391 0.7681 0.5605; 0.4580 0.2620 0.5604; 0.9186 0.3718 0.4982; 0.0710 0.8710 0.4966; 0.5399 0.7374 0.4777; 0.4557 0.2337 0.4767; 0.9190 0.1226 0.4164; 0.0828 0.6231 0.4155; 0.5439 0.7626 0.3955; 0.4555 0.2580 0.3925; 0.9138 0.3795 0.3374; 0.0966 0.8934 0.3371; 0.5642 0.7430 0.3145; 0.4736 0.2368 0.3056; 0.1265 0.6002 0.2674; 0.9391 0.1333 0.2519; 0.5702 0.7812 0.2318", "Zr": "0.2753 0.5316 0.6869; 0.7379 0.4685 0.6008; 0.2661 0.5320 0.5182; 0.7344 0.4674 0.4356; 0.2740 0.5341 0.3519; 0.7674 0.4730 0.2732", "Hf": "0.7284 0.0374 0.6802; 0.2653 0.9670 0.6017; 0.7285 0.0319 0.5183; 0.2664 0.9638 0.4358; 0.7329 0.0327 0.3545; 0.2617 0.9492 0.2739"}}, "notes_on_the_results": {"doubts": ["The bare film leaves this phase, so the energy of the change from it includes that, and is only rough. "]}, "run_times": ["a crystal's r²SCAN+rVV10 relaxation in VASP, with steps from PET-MAD, 2 runs (12 atoms): 219 to 255 s each on 16 vCPUs (AMD EPYC).", "a search of the faces with the learned potential PET-MAD, 5 runs (36 to 42 atoms): 232 to 478 s each on 16 vCPUs (AMD EPYC).", "a film's r²SCAN+rVV10 relaxation in VASP, with steps from PET-MAD, 13 runs (36 to 42 atoms): 378 to 4,136 s each on 16 vCPUs (AMD EPYC, Intel Xeon).", "relaxations with the learned potential PET-MAD, 4 runs (36 to 42 atoms): 22 to 91 s each on 8 vCPUs (AMD EPYC, Intel Xeon).", "a film's single points in VASP, in r²SCAN+rVV10, r²SCAN, PBEsol and the LDA, with Bader's charges by critic2, 2 runs (36 to 42 atoms): 469 to 536 s each on 16 vCPUs (Intel Xeon).", "a film's one-shot HSE06 single point in VASP, after one in r²SCAN+rVV10, 2 runs (36 to 42 atoms): 390 to 397 s each on 16 vCPUs (AMD EPYC, Intel Xeon).", "a film's HSE06 single point in VASP, after one in r²SCAN+rVV10, 2 runs (36 to 42 atoms): 2,094 to 4,136 s each on 32 vCPUs (AMD EPYC).", "a crystal's single points in VASP, in r²SCAN+rVV10, r²SCAN, PBEsol and the LDA, with Bader's charges by critic2 (12 atoms): 192 s on 8 vCPUs (AMD EPYC).", "a crystal's one-shot HSE06 single point in VASP, after one in r²SCAN+rVV10, 3 runs (12 atoms): 125 to 210 s each on 8 vCPUs (AMD EPYC).", "a crystal's HSE06 single point in VASP, after one in r²SCAN+rVV10 (12 atoms): 576 s on 16 vCPUs (Intel Xeon).", "a crystal's single points in VASP, in r²SCAN+rVV10, r²SCAN, PBEsol and the LDA, with Bader's charges by critic2, 2 runs (12 atoms): 215 to 322 s each on 16 vCPUs (AMD EPYC).", "a crystal's HSE06 single point in VASP, after one in r²SCAN+rVV10, 2 runs (12 atoms): 929 to 1,308 s each on 32 vCPUs (AMD EPYC).", "a molecule's r²SCAN+rVV10 relaxation in VASP, and its single points in the other functionals (3 atoms): 457 s on 16 vCPUs (AMD EPYC)."]}